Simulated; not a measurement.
{"step": "Ga–H + H on an anion → bare Ga + H₂, in a cell of charge +1", "site": "a dangling bond on Ga, backed by two As and one O", "place": "0.5 Å into the GaAs from interface 2, the lower cation-terminated (001) face of GaAs under Al₂O₃", "stack": "Al₂O₃ on Ga-terminated GaAs(001)", "series": ["H that takes the H off one passivated site (at H121, a dangling bond on Ga, backed by two As and one O) in a stack of Al₂O₃ on Ga-terminated GaAs(001), by that H", "the step X–H + H on an anion → bare X + H₂, in a cell of charge +1 (X is the site's own atom), at the dangling bonds in a stack of Al₂O₃ on Ga-terminated GaAs(001)"], "model": "The clean cell has 257 atoms and is 11.3 × 11.3 Å in the plane. It repeats 18 Å of GaAs and 13 Å of amorphous Al₂O₃, with no vacuum. The cell is a periodic stack of 18 Å of GaAs(001), at its own r²SCAN lattice in the plane, and 13 Å of amorphous Al₂O₃, of about 3.2 g/cm³. The channel's two faces have 31 Ga–O and 2 Ga–H bonds. The film has just enough oxygen to close every shell. The learned potentials NEP89 and PET-MAD melted the film and cooled it over about 140 ps, with restraints that kept the faces' chosen bonds, the layers and a small dipole, and kept it from crystallising. It was chosen from several such quenches for a clean gap and a weak field in the channel, in r²SCAN. r²SCAN made and undid 24 defects in it, to let it settle, and relaxed its atoms and its period. A real interface has many local structures, and this is only one model.", "method": "Plane-wave PAW DFT in our DFT code, with waves that fade out about a cutoff of 510 eV and end at 561, the one k-point (¼, ¼, ¼) and 0.01 eV of Gaussian smearing. A model of springs sketched routes for this step, with its possible partners and the sides from which they meet. A learned potential followed those, and proposed 4 routes. The meta-GGA r²SCAN took a single point at each one's top, and relaxed the ends of the lowest 2, with all atoms free in a fixed lattice. It ran a climbing-image nudged elastic band of five inner images on 2 of them, and the one with about the lowest top is given, with a preference for the named bonds and for low ends. The screened hybrid HSE06 then relaxed that route's ends and band again. The values in the double range-separated hybrid HISS are single points on HSE06's structures. A charge's periodic images are removed by this study's own solution of Komsa and Pasquarello's model for layered dielectrics. A band edge is the bulk's in the same functional, lined up by the potential in its layer. Every functional's start, top and end were solved with a search for lower electronic states. This is one step at one site of one model, and another mechanism can be lower. The energies have no vibrations, tunnelling or temperature.", "known_errors": "Against 10 measured activation energies of H₂'s reaction with dangling bonds and of the H's loss, with zero-point terms, HSE06 was 0.35 eV off on average (16% of their size). That missed our marks, but beat predicting no change between like cases. The others' mean misses were: HISS 0.36 eV (17%), r²SCAN 0.39 eV (18%). At the Si and Ge of a channel, its barriers counted from H₂ in the gas were on average 0.33 eV too low (21%), and its energies to free an H atom 0.48 eV too high (18%). Some of the measured barriers count from H₂ dissolved in the oxide, which could move that first error by 0.1 eV (6%) either way. Those are all in Si, SiGe, SiC or SiO₂, and no other material's, passivant's or step's energy was checked. This stack's HSE06 barrier for holes from GaAs into amorphous Al₂O₃, as a mean over its interfaces, is 0.04 eV (1%) under the median of 3 laboratories' measurements, which span 0.7 eV. This stack's HSE06 barrier for electrons from the valence edge of GaAs into amorphous Al₂O₃, as a mean over its interfaces, is 0.83 eV (24%) under the median of 2 laboratories' measurements. In 162 cases drawn at random, a wider search from another seed found a top over 0.1 eV lower in r²SCAN for 11, by up to 1.05 eV (65% of its barrier). In 124 cases, VASP's r²SCAN barrier on the same structures differed by 0.01 eV on average (0.9%). A site alone was relaxed once from the clean stack's structure, with no search for lower forms. ", "conventions": "The reaction energy is the end's less the start's. Each is this route's own local minimum, with the reactants or the products side by side, and their lowest form can lie well under it. Atoms keep their numbers in the clean stack, but for added ones and the site's own H, which follow those, and z runs across the layers. Each near atom is given in one periodic image, so a bond may cross the cell's edge. An IAO charge is an atom's charge in our DFT code's intrinsic atomic orbitals. This thin cell's gap is wider than the bulk's, so it can hold a carrier on atoms that it would leave in a thick layer.", "bonds_in_HSE06": {"broken": ["Ga1–H258", "O126–H259"], "formed": ["O126–Al148", "Al212–O232", "O228–Al235", "H258–H259"]}, "barrier_eV": {"HSE06": 0.89, "HISS": 1.03, "r²SCAN": 0.77}, "reverse_barrier_eV": {"HSE06": 0.29, "HISS": 0.26, "r²SCAN": 0.28}, "reaction_energy_eV": {"HSE06": 0.6, "HISS": 0.77, "r²SCAN": 0.5}, "eV over the neutral dangling bond alone, H₂ in the gas and a hole at the valence edge of GaAs": {"start": {"HSE06": -1.31, "HISS": -1.71, "r²SCAN": -0.96}, "top": {"HSE06": -0.42, "HISS": -0.69, "r²SCAN": -0.18}, "end": {"HSE06": -0.71, "HISS": -0.95, "r²SCAN": -0.46}}, "agreement_of_the_functionals": {"spread_of_the_barrier": "0.26 eV, or 29% of HSE06's barrier", "all_give_the_reaction_energy_one_sign": true}, "paths": {"HSE06": {"distance_along_it_angstrom": [0.0, 0.55, 1.11, 1.63, 2.17, 2.67, 3.2], "uncorrected_energy_eV": [0.0, 0.05, 0.31, 0.89, 0.77, 0.62, 0.61], "lengths_angstrom": {"Ga1–H258": [1.57, 1.58, 1.62, 1.89, 2.07, 2.2, 2.32], "O126–Al148": [3.29, 3.18, 2.96, 2.78, 2.3, 1.98, 1.97], "O126–H259": [0.98, 0.98, 1.04, 1.62, 1.98, 2.2, 2.31], "Al212–O232": [2.6, 2.29, 2.05, 2.03, 1.99, 1.96, 1.95], "O228–Al235": [2.65, 2.47, 2.26, 2.23, 2.18, 2.16, 2.14], "H258–H259": [1.51, 1.46, 1.21, 0.82, 0.77, 0.76, 0.76]}}, "r²SCAN": {"distance_along_it_angstrom": [0.0, 0.45, 1.08, 1.55, 2.0, 2.77, 3.51], "uncorrected_energy_eV": [0.0, 0.03, 0.15, 0.35, 0.77, 0.54, 0.51], "lengths_angstrom": {"Ga1–H258": [1.57, 1.57, 1.58, 1.59, 1.8, 2.14, 2.34], "O126–Al148": [3.28, 3.19, 2.87, 2.46, 2.21, 1.98, 1.96], "O126–H259": [0.98, 0.99, 0.99, 1.02, 1.43, 2.11, 2.31], "Al212–O232": [2.62, 2.47, 2.14, 2.03, 1.99, 1.96, 1.96], "O228–Al235": [2.68, 2.58, 2.36, 2.24, 2.2, 2.17, 2.15], "H258–H259": [1.51, 1.48, 1.44, 1.32, 0.89, 0.76, 0.75]}}}, "hydrogen's_vibrations_in_r²SCAN": {"moving_atoms_with_all_others_held": ["H258", "H259"], "harmonic_modes_per_cm": {"start": [508, 632, 748, 1117, 1898, 3233], "top": ["156i", 420, 908, 1133, 1245, 2245], "end": [167, 334, 359, 502, 573, 4196]}, "zero_point_energy_to_add_eV": {"barrier": {"H": -0.135, "D": -0.096}, "reverse_barrier": {"H": -0.011, "D": -0.008}, "reaction_energy": {"H": -0.124, "D": -0.088}}}, "rates": {"about": "Estimates as (kT/h) exp(−barrier/kT), with any zero-point term above, and with no entropy or tunnelling. They are for atoms that already lie as at that end, so the supply of a reactant isn't in them. A barrier under 0.15 eV has none, nor has a path with no top between its ends, or an end that is held or that lies over a dip. The isotope ratio is from the harmonic partition functions of the modes above. An error of 0.1 eV is a factor of 18 at 125 °C, and of 6 at 400 °C.", "forward at 125 °C": {"log10_per_second": {"HSE06": 3.4, "HISS": 1.6, "r²SCAN": 4.9}, "spread_in_decades": 3.3, "rate_over_that_with_D_for_every_moving_H": 3.5}, "forward at 400 °C": {"log10_per_second": {"HSE06": 7.5, "HISS": 6.4, "r²SCAN": 8.4}, "spread_in_decades": 2.0, "rate_over_that_with_D_for_every_moving_H": 2.2}, "reverse at 125 °C": {"log10_per_second": {"HSE06": 9.4, "HISS": 9.8, "r²SCAN": 9.5}, "spread_in_decades": 0.4, "rate_over_that_with_D_for_every_moving_H": 2.0}, "reverse at 400 °C": {"log10_per_second": {"HSE06": 11.1, "HISS": 11.3, "r²SCAN": 11.1}, "spread_in_decades": 0.2, "rate_over_that_with_D_for_every_moving_H": 2.0}}, "electrons_in_HSE06": {"gap of GaAs, eV": 1.25, "start": {"iao_charges": {"H258": -0.18, "H259": 0.38, "Ga1": 0.4, "O126": -0.74}}, "top": {"iao_charges": {"H258": -0.09, "H259": 0.18, "Ga1": 0.55, "O126": -0.84}}, "end": {"iao_charges": {"H258": 0.05, "H259": 0.04, "Ga1": 0.56, "O126": -0.84}}}, "ends_in_HSE06": {"start": [{"atom": "H258", "bonds_angstrom": {"Ga1": 1.574}}, {"atom": "H259", "bonds_angstrom": {"O126": 0.979}}, {"atom": "Ga1", "bonds_angstrom": {"H258": 1.574, "O117": 1.882, "As16": 2.417, "As9": 2.448}, "bond_angles_degrees": [104.0, 107.0, 107.1, 109.2, 113.4, 116.2]}, {"atom": "O126", "bonds_angstrom": {"H259": 0.979, "Al230": 1.816, "Ga6": 1.931}, "bond_angles_degrees": [107.7, 111.2, 137.0]}], "end": [{"atom": "H258", "bonds_angstrom": {"H259": 0.756}}, {"atom": "H259", "bonds_angstrom": {"H258": 0.756}}, {"atom": "Ga1", "bonds_angstrom": {"O117": 1.825, "As16": 2.379, "As9": 2.382}, "bond_angles_degrees": [114.6, 115.2, 124.7]}, {"atom": "O126", "bonds_angstrom": {"Al230": 1.818, "Ga6": 1.953, "Al148": 1.968}, "bond_angles_degrees": [103.6, 115.8, 138.5]}]}, "near_atoms_in_HSE06_angstrom": {"start": {"H259": [-0.54, 0.34, 0.06], "H258": [0.76, -0.44, 0.02], "O126": [-1.2, 1.02, -0.19], "Ga1": [1.39, -1.28, 1.19], "Al230": [-1.05, 1.31, -1.98], "Ga6": [-1.81, 2.0, 1.35], "O232": [-1.02, -0.7, -2.14], "O183": [1.9, -0.8, -2.37], "O250": [0.58, 1.8, -2.5], "Al148": [-2.47, -1.71, -1.52], "Al184": [0.38, -1.59, -2.76], "O117": [2.43, -2.58, 0.31], "Al243": [2.1, 0.93, -2.68], "As16": [-0.24, -2.45, 2.53], "O128": [-1.76, -3.14, -0.75], "O220": [0.89, -3.01, -1.86], "O173": [3.12, 1.52, -1.37], "As9": [2.6, 0.23, 2.7], "Al238": [2.62, -2.35, -1.48], "O186": [-1.53, 3.18, -1.81], "O187": [-2.2, 1.33, -3.32], "O125": [-4.0, -1.26, -0.54], "O122": [3.0, 2.95, 0.98], "O120": [-3.06, 3.05, 0.53], "Al212": [-2.5, -0.13, -4.2], "O228": [-3.24, -1.39, -3.11], "Al252": [-3.15, 3.58, -1.15], "Ga4": [3.86, -3.62, 1.03], "Al235": [-5.42, -1.45, -1.6]}, "top, those over 0.1 Å from the start": {"H259": [0.0, 0.0, 0.0], "H258": [0.77, -0.28, 0.01], "O126": [-1.39, 0.75, -0.34], "Ga1": [1.46, -1.37, 1.4], "Al230": [-1.08, 1.43, -1.94], "Ga6": [-1.86, 1.8, 1.14], "O232": [-1.12, -0.77, -2.51], "Al148": [-2.48, -1.56, -1.43], "O128": [-1.74, -3.03, -0.75], "Al212": [-2.35, -0.18, -4.02], "O228": [-3.46, -1.27, -2.92], "Al235": [-5.32, -1.37, -1.7]}, "end, those over 0.1 Å from the start": {"H259": [0.41, 0.04, 0.04], "H258": [1.07, 0.39, 0.17], "O126": [-1.77, 0.51, -0.55], "Ga1": [1.56, -1.44, 1.52], "Ga6": [-2.01, 1.64, 1.03], "O232": [-1.05, -0.65, -2.63], "Al148": [-2.42, -1.21, -1.24], "Al184": [0.41, -1.6, -2.89], "O128": [-1.69, -2.81, -0.73], "As9": [2.59, 0.28, 2.8], "O186": [-1.47, 3.19, -1.69], "O187": [-2.2, 1.46, -3.39], "O125": [-4.09, -1.2, -0.36], "O122": [2.87, 2.9, 1.01], "O120": [-3.21, 2.91, 0.46], "Al212": [-2.33, -0.17, -4.03], "O228": [-3.45, -1.16, -2.82], "Al235": [-5.26, -1.33, -1.69]}}, "other_routes_in_r²SCAN": ["Its top lies 0.02 eV over the given one's."], "run_times": ["r²SCAN relaxation in our DFT code (257 atoms): 99 s on 16 vCPUs (AMD EPYC).", "r²SCAN single point with a search for lower states in our DFT code, 2 runs (256 to 257 atoms): 109 to 354 s each on 32 vCPUs (AMD EPYC, Intel Xeon).", "sketches of the reaction's routes from a model of springs: 3 s on 2 vCPUs (AMD EPYC).", "searches for saddles and their ends with a learned potential, and not DFT (258 atoms): 63 s on one shared H100.", "r²SCAN single point in our DFT code, 4 runs (258 atoms): 137 to 179 s each on 16 vCPUs (AMD EPYC 9755, Intel Xeon 6975P-C).", "r²SCAN relaxation of a reaction's end in our DFT code, 5 runs (256 to 258 atoms): 132 to 445 s each on 16 vCPUs (AMD EPYC, Intel Xeon).", "r²SCAN elastic band in our DFT code, 2 runs (258 atoms): 1,336 to 1,374 s each on 32 vCPUs (AMD EPYC 9755, Intel Xeon).", "r²SCAN single point with a search for lower states in our DFT code, 3 runs (258 atoms): 15 to 16 s each on one H100.", "HSE06 relaxation in our DFT code (257 atoms): 25 s on one H200.", "HSE06 single point with a search for lower states in our DFT code, 2 runs (256 to 257 atoms): 46 s each on one H200.", "HSE06 relaxation of a reaction's end in our DFT code, 2 runs (258 atoms): 18 to 20 s each on one H100.", "HSE06 elastic band in our DFT code (258 atoms): 137 s on one H100.", "HSE06 single point with a search for lower states in our DFT code, 3 runs (258 atoms): 50 to 64 s each on one H100.", "HSE06 relaxation of a reaction's end in our DFT code (256 atoms): 26 s on one H200.", "HISS single point with a search for lower states in our DFT code, 3 runs (258 atoms): 68 to 94 s each on one H100.", "HISS single point with a search for lower states in our DFT code, 2 runs (256 to 257 atoms): 78 to 120 s each on one H200.", "r²SCAN displacements of hydrogen in our DFT code, 3 runs (258 atoms): 440 to 1,391 s each on 16 vCPUs (AMD EPYC, Intel Xeon)."]}